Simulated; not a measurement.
{"material": "BaRu3Sn6", "space_group": "Cmcm (63)", "method": "Plane-wave PAW DFT in our DFT code, on a perfect, fully ordered crystal, which may really be disordered, or stable only at another pressure or temperature. The main method, r²SCAN, relaxed it at 0 K within its space group, and searched its primitive cell for a lower electronic or magnetic state. Its Fermi surface is in r²SCAN, PBEsol, LAK (the meta-GGA of Lebeda, Aschebrock and Kümmel), HSE06 and r²SCAN with spin–orbit coupling, all from that structure and any moments, with no further search. Spin–orbit coupling is left out unless it's named. The interpolated bands were cut into sheets at a row of energies, for a thermal mean at 295 K, and Chambers's formula was summed over the electrons' semiclassical orbits on them, without magnetic breakdown. Except in any section on phonons, the scattering isn't calculated. Every state is assumed to have either the same mean free path λ or the same relaxation time, whose size then cancels from the weak-field Hall coefficient. In PBEsol, LAK and r²SCAN with spin–orbit coupling the sheets are the program's coarser ones, since the run with the usual ones failed. The Hall tensors for assumed scattering in r²SCAN, PBEsol, LAK, HSE06 and r²SCAN with spin–orbit coupling, at 295 and 0 K, and any bands' parts of them, come instead from further runs, in which our own code summed the weak-field limit of Chambers's formula over the sheets' triangles, with no orbits. Those sheets were cut at the usual accuracy.", "definitions": "The Hall tensor R is that of E = (R B) × J, and is negative for electrons. Its mean is a third of its trace. The Hall density is 1/|eR|, from that mean, and counts the carriers only for a single round pocket. ρλ is the resistivity times an equal path, and its mean is that of the mean conductivity. The Hall mobility is the size of the mean R over the mean resistivity, so in an anisotropic metal it mixes directions. It's left out where the anisotropy is extreme, or puts it above the mobility for every choice of axes. The ballistic conductance is per area of the named plane. x lies along a, y in the plane of a and b, and z at right angles to both.", "tests": "Our tests, as shares of a Hall tensor's largest component (or of 0.5e-10 m³/C, if that is more), for assumed scattering: in the main method, finer meshes and sheets moved about 4,000 metals' tensors at 0 K by a median 0.3%, about one in 100 by over 10%, and the worst by 56%. Our own sum over the triangles stands in for the orbits where the usual sheets failed, where ρλ differs over tenfold between directions, or where the tensors at 0 and 295 K lie very far apart. In PBEsol, VASP with BoltzTraP2 repeated 131 cells of up to 8 atoms within a median 2.5% for equal paths and 5% for equal times, though a tenth were over about 20% off, and the worst 73%. The finer settings moved the mean transverse magnetoresistance at 100 T nm by a median 0.3% of itself and up to 20%, where it's over 0.001%. HSE06's k-mesh is twice as coarse as the others', and neither it nor the phonons' meshes were tested.", "lab_check": "Our Hall coefficients missed their lab check, which was fixed beforehand for equal paths. In 15 nonmagnetic compounds at room temperature, two of them silicides and none an aluminide, the main method's differed from the measured ones by a median 59%, with one sign wrong, and 5 of 14 elements' signs were wrong too. For equal times the compounds' differed by 57%, with no sign wrong. With the phonons' own scattering they differed by 39%, with no sign wrong, in the 14 that gave a value. Most of the measurements are of films or were read off figures, and three doubtful ones were left out. Other studies of three of our worst misses, which we looked for only afterwards, differ from those used by up to tenfold and lie nearer to ours, so these figures may overstate our errors up to twofold.", "doubts": ["Some of these results are doubtful; see the notes after them."], "with_the_phonons'_scattering": "Its phonons weren't calculated, so its stability is unchecked too.", "Hall_coefficient_at_295_K_for_assumed_scattering_1e-10_m3_C": {"r²SCAN": {"equal_mean_free_paths": {"field along a": -4.36, "field along b": 6.43, "field along c": 18.6, "mean": 6.88}, "equal_relaxation_times": {"field along a": -15.7, "field along b": 9.38, "field along c": 28.6, "mean": 7.44}}, "PBEsol": {"equal_mean_free_paths": {"field along a": -3.03, "field along b": 6.9, "field along c": 20.0, "mean": 7.95}, "equal_relaxation_times": {"field along a": -12.5, "field along b": 9.81, "field along c": 26.4, "mean": 7.91}}, "LAK": {"equal_mean_free_paths": {"field along a": -4.42, "field along b": 6.78, "field along c": 17.9, "mean": 6.77}, "equal_relaxation_times": {"field along a": -20.3, "field along b": 9.41, "field along c": 27.4, "mean": 5.51}}, "HSE06": {"equal_mean_free_paths": {"field along a": 4.3, "field along b": 6.7, "field along c": 19.7, "mean": 10.2}, "equal_relaxation_times": {"field along a": -11.6, "field along b": 9.82, "field along c": 30.7, "mean": 9.66}}, "r²SCAN with spin–orbit coupling": {"equal_mean_free_paths": {"field along a": -6.04, "field along b": 6.49, "field along c": 18.7, "mean": 6.39}, "equal_relaxation_times": {"field along a": -7.43, "field along b": 9.4, "field along c": 31.8, "mean": 11.2}}}, "its_mean_for_equal_paths": {"sign": "All 5 methods with a value have it positive, though they share that assumption.", "range_across_methods_1e-10_m3_C": 3.81, "as_percent_of_their_mean_size": 50.0}, "from_that_mean": {"r²SCAN": {"sign": "as of holes", "Hall_density_1e22_per_cm3": 0.907, "Hall_density_per_atom": 0.217, "Hall_mobility_for_each_nm_of_path_cm2_V_s": 1.89}, "PBEsol": {"sign": "as of holes", "Hall_density_1e22_per_cm3": 0.785, "Hall_density_per_atom": 0.188, "Hall_mobility_for_each_nm_of_path_cm2_V_s": 2.26}, "LAK": {"sign": "as of holes", "Hall_density_1e22_per_cm3": 0.922, "Hall_density_per_atom": 0.221, "Hall_mobility_for_each_nm_of_path_cm2_V_s": 1.84}, "HSE06": {"sign": "as of holes", "Hall_density_1e22_per_cm3": 0.61, "Hall_density_per_atom": 0.146, "Hall_mobility_for_each_nm_of_path_cm2_V_s": 2.72}, "r²SCAN with spin–orbit coupling": {"sign": "as of holes", "Hall_density_1e22_per_cm3": 0.976, "Hall_density_per_atom": 0.234, "Hall_mobility_for_each_nm_of_path_cm2_V_s": 1.7}}, "by_band_in_r²SCAN_for_equal_paths": {"about": "The bands near the Fermi level, upwards in energy, but for those with next to no part. Two that a screw axis sticks together on a face of the zone count as one.", "bands": [{"percent_of_the_conductivity": 0.8, "part_of_the_mean_Hall_coefficient_1e-10_m3_C": 1.8}, {"percent_of_the_conductivity": 49.0, "part_of_the_mean_Hall_coefficient_1e-10_m3_C": 7.34}, {"percent_of_the_conductivity": 49.1, "part_of_the_mean_Hall_coefficient_1e-10_m3_C": -1.15}, {"percent_of_the_conductivity": 1.1, "part_of_the_mean_Hall_coefficient_1e-10_m3_C": -1.12}]}, "magnetoresistance": {"about": "The rise of the resistivity in a field, in % and to no finer than 0.001, for equal paths. It depends only on the field times the path. A mean is over fields and currents along x, y and z. These values have no lab check.", "transverse_mean": {"r²SCAN": {"100 T nm": 2.8, "1000 T nm": 97.0}, "PBEsol": {"100 T nm": 3.7, "1000 T nm": 110.0}, "LAK": {"100 T nm": 2.6, "1000 T nm": 91.0}, "HSE06": {"100 T nm": 2.2, "1000 T nm": 76.0}, "r²SCAN with spin–orbit coupling": {"100 T nm": 2.5, "1000 T nm": 95.0}}, "longitudinal_mean": {"r²SCAN": {"100 T nm": 0.93, "1000 T nm": 16.0}, "PBEsol": {"100 T nm": 1.2, "1000 T nm": 18.0}, "LAK": {"100 T nm": 0.81, "1000 T nm": 15.0}, "HSE06": {"100 T nm": 0.63, "1000 T nm": 13.0}, "r²SCAN with spin–orbit coupling": {"100 T nm": 0.86, "1000 T nm": 16.0}}, "in_r²SCAN_at_100_T_nm": {"field along x": {"current along x": 0.25, "current along y": 9.4, "current along z": 0.33}, "field along y": {"current along x": 2.8, "current along y": 2.4, "current along z": 1.1}, "field along z": {"current along x": 0.33, "current along y": 3.0, "current along z": 0.1}}}, "Fermi_surface": {"r²SCAN": {"rho_lambda_1e-16_ohm_m2": {"along a": 38.2, "along b": 309.0, "along c": 18.9, "mean": 36.4}, "mean_speed_1e5_m_s": 4.26, "ballistic_conductance_1e15_S_m2": {"(001)": 0.308, "(100)": 0.186, "(010)": 0.0554, "(110)": 0.179, "(101)": 0.29, "(011)": 0.303, "(111)": 0.287}}, "PBEsol": {"rho_lambda_1e-16_ohm_m2": {"along a": 38.1, "along b": 260.0, "along c": 18.1, "mean": 35.2}, "mean_speed_1e5_m_s": 3.86, "ballistic_conductance_1e15_S_m2": {"(001)": 0.319, "(100)": 0.189, "(010)": 0.0621, "(110)": 0.182, "(101)": 0.301, "(011)": 0.315, "(111)": 0.298}}, "LAK": {"rho_lambda_1e-16_ohm_m2": {"along a": 37.4, "along b": 314.0, "along c": 19.4, "mean": 36.8}, "mean_speed_1e5_m_s": 4.27, "ballistic_conductance_1e15_S_m2": {"(001)": 0.301, "(100)": 0.189, "(010)": 0.0542, "(110)": 0.182, "(101)": 0.285, "(011)": 0.296, "(111)": 0.282}}, "HSE06": {"rho_lambda_1e-16_ohm_m2": {"along a": 39.4, "along b": 308.0, "along c": 19.6, "mean": 37.7}, "mean_speed_1e5_m_s": 5.14, "ballistic_conductance_1e15_S_m2": {"(001)": 0.296, "(100)": 0.18, "(010)": 0.055, "(110)": 0.174, "(101)": 0.28, "(011)": 0.292, "(111)": 0.277}}, "r²SCAN with spin–orbit coupling": {"rho_lambda_1e-16_ohm_m2": {"along a": 39.0, "along b": 384.0, "along c": 19.4, "mean": 37.6}, "mean_speed_1e5_m_s": 4.08, "ballistic_conductance_1e15_S_m2": {"(001)": 0.299, "(100)": 0.182, "(010)": 0.0489, "(110)": 0.175, "(101)": 0.282, "(011)": 0.294, "(111)": 0.279}}}, "at_0_K": {"Hall_coefficient_1e-10_m3_C": {"r²SCAN": {"equal_mean_free_paths": {"field along a": -5.51, "field along b": 6.52, "field along c": 16.1, "mean": 5.7}, "equal_relaxation_times": {"field along a": -16.3, "field along b": 9.38, "field along c": 27.9, "mean": 7.0}}}, "largest_change_of_a_component_with_finer_meshes_and_sheets_in_r²SCAN": {"equal_mean_free_paths": {"1e-10_m3_C": 0.053, "percent_of_the_largest_component": 0.3}, "equal_relaxation_times": {"1e-10_m3_C": 0.32, "percent_of_the_largest_component": 1.2}}}, "copper_calculated_likewise": {"Hall_coefficient_at_295_K_1e-10_m3_C": {"with_the_phonons'_scattering": {"r²SCAN": -0.399, "PBEsol": -0.389, "RPBE": -0.477}, "equal_mean_free_paths": {"r²SCAN": -0.357, "PBEsol": -0.358, "LAK": -0.35, "HSE06": -0.375}, "equal_relaxation_times": {"r²SCAN": -0.452, "PBEsol": -0.453, "LAK": -0.444, "HSE06": -0.472}}, "transverse_magnetoresistance_at_100_T_nm_percent": {"r²SCAN": 0.027, "PBEsol": 0.027, "LAK": 0.027, "HSE06": 0.028}}, "structure_in_r²SCAN": {"conventional_cell": {"lengths_A": [8.1392, 26.3285, 4.4679], "angles_deg": [90.0, 90.0, 90.0]}, "primitive_vectors_A": [[4.0696, -13.1643, 0.0], [4.0696, 13.1643, 0.0], [0.0, 0.0, 4.4679]], "fractional_sites": [["Ba", 0.9102, 0.0898, 0.25], ["Ba", 0.0898, 0.9102, 0.75], ["Ru", 0.4624, 0.5376, 0.25], ["Ru", 0.5376, 0.4624, 0.75], ["Ru", 0.4725, 0.9051, 0.25], ["Ru", 0.5275, 0.0949, 0.75], ["Ru", 0.0949, 0.5275, 0.25], ["Ru", 0.9051, 0.4725, 0.75], ["Sn", 0.7485, 0.2515, 0.25], ["Sn", 0.2515, 0.7485, 0.75], ["Sn", 0.3648, 0.6352, 0.25], ["Sn", 0.6352, 0.3648, 0.75], ["Sn", 0.3674, 0.0136, 0.25], ["Sn", 0.6326, 0.9864, 0.75], ["Sn", 0.9864, 0.6326, 0.25], ["Sn", 0.0136, 0.3674, 0.75], ["Sn", 0.7382, 0.6437, 0.25], ["Sn", 0.2618, 0.3563, 0.75], ["Sn", 0.3563, 0.2618, 0.25], ["Sn", 0.6437, 0.7382, 0.75]]}, "notes_on_the_results": {"doubts": ["In HSE06 the program warned of a possible lower state, with a gap or unpaired spins, though true metals can get that warning too. None was searched for.", "In r²SCAN its ρλ differs 16-fold between directions, so a polycrystal's Hall coefficient can lie far from this mean."]}, "run_times": ["r²SCAN relaxation of the crystal, with a search for lower electronic states, in our DFT code (20 atoms): 902 s on 32 vCPUs (Intel Xeon).", "r²SCAN Fermi sheets at 295 K, with their orbits in a magnetic field, in our DFT code (20 atoms): 1,037 s on 16 vCPUs (Intel Xeon).", "r²SCAN Fermi sheets at 0 K, with their orbits in a magnetic field, in our DFT code, 2 runs (20 atoms): 223 to 328 s each on 16 vCPUs (Intel Xeon).", "PBEsol Fermi sheets at 295 K, with their orbits in a magnetic field, in our DFT code, in which at least one calculation stopped for want of memory: 283 s on 16 vCPUs (Intel Xeon).", "PBEsol Fermi sheets at 295 K, with their orbits in a magnetic field, in our DFT code (20 atoms): 87 s on 16 vCPUs (AMD EPYC).", "LAK Fermi sheets at 295 K, with their orbits in a magnetic field, in our DFT code, in which at least one calculation stopped for want of memory: 259 s on 16 vCPUs (AMD EPYC).", "LAK Fermi sheets at 295 K, with their orbits in a magnetic field, in our DFT code (20 atoms): 79 s on 16 vCPUs (AMD EPYC).", "HSE06 Fermi sheets at 295 K, with their orbits in a magnetic field, in our DFT code (20 atoms): 623 s on 16 vCPUs (AMD EPYC).", "r²SCAN with spin–orbit coupling Fermi sheets at 295 K, with their orbits in a magnetic field, in our DFT code, in which at least one calculation stopped for want of memory: 798 s on 16 vCPUs (AMD EPYC).", "r²SCAN with spin–orbit coupling Fermi sheets at 295 K, with their orbits in a magnetic field, in our DFT code (20 atoms): 367 s on 16 vCPUs (AMD EPYC 9755).", "r²SCAN Fermi sheets at 295 K, for the sum over their triangles, in our DFT code (20 atoms): 754 s on 16 vCPUs (Intel Xeon).", "PBEsol Fermi sheets at 295 K, for the sum over their triangles, in our DFT code (20 atoms): 404 s on 16 vCPUs (AMD EPYC).", "LAK Fermi sheets at 295 K, for the sum over their triangles, in our DFT code (20 atoms): 881 s on 16 vCPUs (Intel Xeon).", "HSE06 Fermi sheets at 295 K, for the sum over their triangles, in our DFT code (20 atoms): 894 s on 16 vCPUs (AMD EPYC).", "r²SCAN with spin–orbit coupling Fermi sheets at 295 K, for the sum over their triangles, in our DFT code, in which at least one calculation stopped for want of memory: 203 s on 16 vCPUs (AMD EPYC).", "r²SCAN with spin–orbit coupling Fermi sheets at 295 K, for the sum over their triangles, in our DFT code (20 atoms): 1,696 s on 32 vCPUs (Intel Xeon).", "r²SCAN Fermi sheets at 0 K, for the sum over their triangles, in our DFT code (20 atoms): 341 s on 16 vCPUs (Intel Xeon)."]}